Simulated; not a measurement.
{"formula": "YHf3Rh4", "space_group": "R-3m", "property": "plasma frequency and Fermi velocity", "method": {"name": "r²SCAN", "program": "The DFT code and BoltzTraP2 26.3.1", "known_error": "In our tests on 28 metals, its plasma frequencies missed the measured ones by 13% in the median and were mostly too high, most of all in the magnets Fe and FeSn, at 1.7 and 2.6 times the measured."}, "notes": ["BoltzTraP2 interpolated the bands from 169 irreducible k-points. The sums over the Fermi surface are at 300 K, without spin–orbit coupling. The plasma frequency is Drude's, unscreened. All electrons are taken to have one mean free path λ, which isn't calculated. Correlations that make electrons heavier are left out."], "values": {"plasma_frequency_eV": 3.61, "rms_fermi_velocity_1e5_m_per_s": 4.62, "resistivity_times_mean_free_path_1e-16_ohm_m2": 18.4, "lowest_plasma_frequency_eV": 3.07, "highest_plasma_frequency_eV": 3.85, "resistivity_times_mean_free_path_along_best_axis_1e-16_ohm_m2": 16.6, "resistivity_times_mean_free_path_along_worst_axis_1e-16_ohm_m2": 23.5}, "structure": {"cell": {"a": 4.523, "c": 25.137}, "sites": [["Y", "3a", 0, 0, 0], ["Hf", "3b", 0, 0, 0.5], ["Hf", "6c", 0, 0, 0.2461], ["Rh", "6c", 0, 0, 0.1321], ["Rh", "6c", 0, 0, 0.3963]], "relaxed_in": "r²SCAN", "starting_structure": "a calculated one from the Alexandria database"}, "ground_state": {"method": "r²SCAN", "program": "dft", "energy_above_hull_meV_per_atom": 27, "magnetic_order": "none"}, "notes_on_the_results": {"notes": ["The plasma frequency is 3.85 eV in the ab plane and 3.07 along c, with a root mean square of 3.61. On their own k-mesh, these sums have 0.43 states per eV and atom at the Fermi level.", "The resistivity times λ is 16.6 × 10⁻¹⁶ Ω m² in the ab plane and 23.5 along c, with a harmonic mean of 18.4."]}, "run_times": {"this_property": ["r²SCAN single point with band energies (8 atoms, 392 k-points, bands at 58 k-points): 21 s on 4 vCPUs (AMD EPYC).", "r²SCAN single point with band energies, 2 runs (8 atoms, 392 k-points): 10 s (bands at 169 k-points) and 16 s (bands at 320 k-points) on 16 vCPUs (AMD EPYC).", "BoltzTraP2, band interpolation and Boltzmann transport, 2 runs (8 atoms, 4 bands): 4 s (58 irreducible k-points) and 4 s (169 irreducible k-points) on 4 vCPUs (AMD EPYC).", "Together these used 8.9 vCPU-minutes."]}}